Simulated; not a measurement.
{"series": "desorption of a radical, as the face changes (reaction: C₂H₅* → C₂H₅(g); crystal: AlAs; cover of the other sites: none; other atom's group: nothing)", "what_changes": "the face", "about": "These values are gathered from the members' own records, and the series may have further members that aren't given here. A pair of members is compared in the methods that have both. The methods disagree on it if two put it in opposite orders, each by more than any stated margin, and it's otherwise too close to tell if one is within that margin. Signs are counted likewise. A percentage is null where the mean size is within the margin. Agreement between methods doesn't show that they're right.", "quantities": [{"quantity": "the desorption energy, in eV", "methods_and_checks": ["Plane-wave PAW DFT on slabs in the DFT code, with no zero-point terms. A learned potential proposed the structures, r²SCAN+rVV10 converged them, and any other method is a single point on those. Too few measurements were found to check this sort of step. Against the measured barrier to methyl's desorption from GaAs(001), whose face and coverage needn't be ours, r²SCAN+rVV10 was 0.37 eV too low (19% of its size). On the same structures the error was 0.26 eV (13%) in HSE06-D3(BJ), 0.36 eV (18%) in rev-vdW-DF2, 0.74 eV (38%) in RPBE. RPBE has no dispersion term, so can put a state that dispersion binds, as it does a large adsorbed molecule, far too high. The methods' agreement is therefore also counted without it."], "members": [{"member": "(001)-c(4×4)β, at a surface As atom", "r²SCAN+rVV10": 1.2, "HSE06-D3(BJ)": 1.32, "rev-vdW-DF2": 1.36, "RPBE": 0.72}, {"member": "(110), at a surface Al atom", "r²SCAN+rVV10": 1.26, "HSE06-D3(BJ)": 1.38, "rev-vdW-DF2": 1.36, "RPBE": 0.87}], "agreement": {"margin": 0.03, "all methods but RPBE": {"on_each_member's_sign": {"agree": 2, "disagree": 0}, "on_each_pair's_order": {"agree": 0, "disagree": 0, "too_close_to_tell": 1}}, "all methods": {"on_each_member's_sign": {"agree": 2, "disagree": 0}, "on_each_pair's_order": {"agree": 0, "disagree": 0, "too_close_to_tell": 1}}, "HSE06-D3(BJ) against r²SCAN+rVV10": {"on_each_member's_sign": {"agree": 2, "disagree": 0}, "on_each_pair's_order": {"agree": 1, "disagree": 0}, "mean_difference": 0.12, "mean_absolute_difference_as_percent_of_the_mean_size": 9.8, "mean_absolute_difference_in_changes_between_members_as_percent_of_their_mean_size": 0.0}, "rev-vdW-DF2 against r²SCAN+rVV10": {"on_each_member's_sign": {"agree": 2, "disagree": 0}, "on_each_pair's_order": {"agree": 0, "disagree": 0, "too_close_to_tell": 1}, "mean_difference": 0.13, "mean_absolute_difference_as_percent_of_the_mean_size": 10.6, "mean_absolute_difference_in_changes_between_members_as_percent_of_their_mean_size": 100.0}, "RPBE against r²SCAN+rVV10": {"on_each_member's_sign": {"agree": 2, "disagree": 0}, "on_each_pair's_order": {"agree": 1, "disagree": 0}, "mean_difference": -0.435, "mean_absolute_difference_as_percent_of_the_mean_size": 35.4, "mean_absolute_difference_in_changes_between_members_as_percent_of_their_mean_size": 150.0}}}]}